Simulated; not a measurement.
{"formula": "C12H12N10O10S2Zn", "space_group": "P-1", "property": "spin–orbit splittings at the band edges", "method": {"name": "r²SCAN with spin–orbit coupling", "program": "dft", "known_error": "In our tests on 11 semiconductors with no atom heavier than tellurium, r²SCAN's split-off energies were typically 5% under the measured ones (in Carrier and Wei, arXiv:cond-mat/0403409), while its gaps are usually too narrow, and its spin splittings have had only one test against measurement (Sakano et al., arXiv:1205.3005)."}, "notes": ["The bands, and so the gap, were made self-consistent with spin–orbit coupling, with no atom moved.", "The crystal has an inversion, which with time reversal keeps every level twofold, so no band's spins are split.", "Coordinates of k are in the reciprocal axes of the conventional cell.", "The remaining notes are on the crystal's structure and ground state.", "The gap in r²SCAN+rVV10 is typically 20 to 30% too narrow, by our tests."], "structure": {"cell": {"a": 6.534, "b": 8.744, "c": 9.95, "alpha": 64.37, "beta": 77.02, "gamma": 82.52}, "sites": [["Zn", "1a", 0, 0, 0], ["C", "2i", 0.0341, 0.3672, 0.7294], ["C", "2i", 0.1604, 0.5018, 0.6577], ["C", "2i", 0.163, 1.0003, 0.6709], ["C", "2i", 0.2664, 0.7831, 0.8574], ["C", "2i", 0.2701, 0.3131, 0.8686], ["C", "2i", 0.2847, 0.9034, 0.6057], ["O", "2i", 0.2851, 0.9183, 0.0902], ["O", "2i", 0.3224, 0.0732, 0.2052], ["O", "2i", 0.3487, 0.7985, 0.3193], ["O", "2i", 0.3911, 0.3513, 0.4344], ["O", "2i", 0.4047, 0.4773, 0.1538], ["N", "2i", 0.1048, 0.2512, 0.859], ["N", "2i", 0.1526, 0.9243, 0.8263], ["N", "2i", 0.3106, 0.4666, 0.7474], ["N", "2i", 0.319, 0.9314, 0.2064], ["N", "2i", 0.352, 0.7649, 0.7263], ["H", "2i", 0.1042, 0.6551, 0.3008], ["H", "2i", 0.0844, 0.1208, 0.6159], ["H", "2i", 0.1649, 0.6148, 0.5534], ["H", "2i", 0.2956, 0.6934, 0.9674], ["H", "2i", 0.3303, 0.9152, 0.4904], ["H", "2i", 0.3626, 0.2546, 0.9567], ["S", "2i", 0.4985, 0.5971, 0.717]], "relaxed_in": "r²SCAN+rVV10", "starting_structure": "a measured one from the Crystallography Open Database"}, "values": {"r²SCAN_gap_without_the_coupling_eV": 3.75, "r²SCAN_gap_with_the_coupling_eV": 3.75, "valence_top_at": "zone-boundary point k = (0.5, 0.5, 0)", "conduction_bottom_at": "zone-boundary point k = (0.5, 0, 0)", "valence_spin_splitting_meV": 0, "valence_spin_splitting_coefficient_α_eV_Å": 0, "conduction_spin_splitting_meV": 0, "conduction_spin_splitting_coefficient_α_eV_Å": 0}, "ground_state": {"method": "r²SCAN+rVV10", "program": "dft", "energy_above_hull_meV_per_atom": 444, "magnetic_order": "none"}, "notes_on_the_results": {"notes": ["Without the coupling, neither edge is a threefold level that lies clear of the other bands, so no split-off energy is given."]}, "run_times": {"this_property": ["r²SCAN single point, 2 runs (47 atoms): 12 s (24 k-points) and 16 s (80 k-points) on 16 vCPUs (AMD EPYC).", "r²SCAN single point with band energies, 3 runs (47 atoms, 24 k-points): from 13 s (bands at 30 k-points) to 23 s (bands at 86 k-points) on 16 vCPUs (AMD EPYC), summing to 56 s.", "r²SCAN+SOC single point with band energies (47 atoms, 24 k-points, with a search for the band edges over many further k-points): 39 s on 16 vCPUs (AMD EPYC).", "Together these used 33 vCPU-minutes."]}}